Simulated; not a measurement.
{"formula": "Sr2Pd3Ag", "space_group": "R-3m", "property": "phonon-limited electrical resistivity", "method": {"name": "Harmonic phonons and their coupling to the electrons by linear response in r²SCAN, without spin–orbit coupling, and then the Boltzmann equation, whose result our own script scales to the converged plasma energy", "program": "dft", "known_error": "In our tests it gave 0.35 to 1.6 times the measured resistivities of 37 compounds, and typically 0.85 times."}, "notes": ["The mesh of phonons stands for a supercell 11 Å wide. The electrons' smearing of 0.4 eV, with which the phonons were calculated, can hide a weak charge-density wave. For the sums over the Fermi surface, the phonons and their coupling were interpolated onto a much denser mesh.", "The resistivity that is given without an axis is the inverse of the conductivity's mean over directions, the mean free path is a mean too, and the plasma energy a root mean square.", "The mean free path isn't scaled to the converged plasma energy, and its convergence with the mesh for the Fermi surface wasn't checked. With an eighth of the points on the mesh for the Fermi surface, the resistivity comes out within 1%, and the wire's differs by under 1%. The full mesh's density of states is within 3% of the converged one. The phonons' own mesh wasn't refined.", "In our tests on 20 superconductors, λ in r²SCAN was typically 1.5 times the value inferred from experiment."], "values": {"resistivity_300K_microohm_cm": 13, "resistivity_by_axis_300K_microohm_cm": {"a": 14, "c": 11}, "resistivity_rise_300K_percent_per_K": 0.35, "resistivity_77K_microohm_cm": 2.6, "resistivity_of_8nm_wire_along_best_of_three_axes_300K_microohm_cm": 27, "current_weighted_mean_free_path_300K_nm": 16, "drude_lifetime_300K_fs": 25, "electronic_thermal_conductivity_by_wiedemann_franz_300K_W_per_m_K": 58, "plasma_energy_eV": 4.0, "plasma_energy_by_axis_eV": {"a": 3.8, "c": 4.2}, "root_mean_square_fermi_speed_1e6_m_per_s": 0.58, "states_of_both_spins_at_fermi_level_per_eV_per_atom": 0.37, "electron_phonon_coupling_lambda": 0.16, "transport_electron_phonon_coupling": 0.17, "phonon_energy_below_which_half_of_the_transport_coupling_lies_meV": 10, "phonon_energy_below_which_half_of_the_resistivity_at_77K_lies_meV": 10}, "structure": {"cell": {"a": 5.684, "c": 13.494}, "sites": [["Sr", "6c", 0, 0, 0.3755], ["Pd", "9d", 0.5, 0, 0.5], ["Ag", "3a", 0, 0, 0]], "relaxed_in": "r²SCAN", "starting_structure": "a guess, made by putting other elements into another crystal's structure, and relaxing or resizing it with learned potentials"}, "ground_state": {"method": "r²SCAN", "program": "dft", "energy_above_hull_meV_per_atom": 1, "magnetic_order": "none"}, "notes_on_the_results": {"notes": ["In μΩ cm, the resistivity is 1207 times the transport coupling, λ_tr, over the square of the plasma energy in eV, times 0.98 for how fully 300 K excites the phonons, and times 0.98 for the rest: the current favours the states that scatter least, and the bands change within kT of the Fermi level. The rise with temperature and the value at 77 K are by Ziman's formula, which at 77 K lay 10 to 80% above the full Boltzmann equation in our tests.", "The wire is a square one along c, the best of three directions at right angles, whose walls scatter every electron diffusely. Wires in other directions may differ: in our two tests on cubic metals, they gave up to 7% more in NiAl, and about twice as much in ReO₃."]}, "run_times": {"this_property": ["r²SCAN single point, 2 runs (6 atoms): 6 s (4×4×4 k-mesh) and 18 s (9×9×9 k-mesh) on 4 vCPUs (Intel Xeon).", "r²SCAN relaxation (6 atoms, 7×7×7 k-mesh, 2 steps): 14 s on 4 vCPUs (Intel Xeon).", "r²SCAN DFPT electron–phonon coupling with its ground state, Boltzmann resistivity and Eliashberg equations (6 atoms, 6×6×6 k-mesh, 2×2×2 q-mesh, 16×16×16 fine k- and q-mesh): 18 min on 16 vCPUs (Intel Xeon).", "Together these used 4.8 vCPU-hours."]}}